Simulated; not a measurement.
{"formula": "BaDy2Se4", "space_group": "Pnma", "property": "relaxed structure and formation energy", "method": {"name": "r²SCAN+rVV10", "program": "our DFT code"}, "notes": ["A learned potential took the relaxation's first steps, and DFT finished it. No distortion of lower symmetry was looked for, except any that an order of spins or orbitals brings, so the crystal may be unstable against one.", "The hull is built from a list of measured and predicted phases of these elements, in the same method. Most of those were relaxed by a learned potential and then loosely by DFT, which in a few left the potential's cell as it was.", "A label such as Dy1 counts that element's sites, in the structure's order.", "The formation energy is relative to bcc Ba, hcp Dy (taken without spin, though weak 5d moments would lower that metal by about 20 meV per atom in r²SCAN with 4f frozen) and trigonal Se.", "Dy is calculated as trivalent, with its 4f electrons held in the core, so their moment and levels are left out. Its PAW file is pslibrary's, regenerated with an added f projector that was set by agreement with VASP.", "Holding 4f in the core leaves false steps in formation energy from one lanthanide to the next. The energy above the hull mostly cancels these steps. A frozen 4f shell overstates the lanthanides' contraction. In our r²SCAN tests against measured cells, insulators' volumes were typically 2% too large with Pr or Nd and 1 to 2% too small with Dy to Tm, against 0.5% too large with Y, La or Lu.", "The gap in r²SCAN+rVV10 is typically 20 to 30% too narrow, by our tests."], "values": {"formation_energy_eV_per_atom": -2.324, "energy_above_hull_meV_per_atom": 0, "band_gap_eV": 1.67, "gap_is_direct": true, "least_direct_gap_eV": 1.67, "density_g_per_cm3": 6.47, "volume_Å3_per_atom": 28.52, "magnetic_order_without_4f_moments": "none", "dimensions_of_bonding": 3, "is_polar": false, "nearest_neighbours_Å": {"Dy–Se": 2.81, "Ba–Se": 3.3}, "neighbours": {"Ba": "8 Se at 3.30 to 3.48 Å", "Dy1 and Dy2": "6 Se at 2.81 to 2.88 Å [DySe₆ octahedron, angles 84 to 103°]", "Se1 and Se3": "3 Dy at 2.81 to 2.87 Å and 2 Ba at 3.30 to 3.31 Å", "Se2": "3 Dy (2 at 2.87 and 1 at 2.88 Å) and 2 Ba at 3.36 Å", "Se4": "3 Dy (2 at 2.82 and 1 at 2.86 Å) and 2 Ba at 3.45 and 3.48 Å"}, "lowest_mixture_of_other_formulas": [{"formula": "Dy2Se3", "space_group": "Pnma", "share_of_atoms": 0.714, "formation_energy_eV_per_atom": -2.2, "structure_is_from": "the Materials Project"}, {"formula": "BaSe", "space_group": "Fm-3m", "share_of_atoms": 0.286, "formation_energy_eV_per_atom": -2.395, "structure_is_from": "the Materials Project"}], "energy_above_that_mixture_meV_per_atom": -68}, "structure": {"cell": {"a": 12.709, "b": 4.171, "c": 15.066}, "sites": [["Ba", "4c", 0.2408, 0.25, 0.1645], ["Dy", "4c", 0.065, 0.25, 0.3916], ["Dy", "4c", 0.0793, 0.25, 0.9002], ["Se", "4c", 0.0851, 0.25, 0.5774], ["Se", "4c", 0.2934, 0.25, 0.837], ["Se", "4c", 0.3735, 0.25, 0.5251], ["Se", "4c", 0.4762, 0.25, 0.2831]], "relaxed_in": "r²SCAN+rVV10", "before_relaxation": {"source": "a calculated one from the Materials Project", "space_group": "Pnma", "cell": {"a": 12.816, "b": 4.198, "c": 15.154}, "sites": [["Ba", "4c", 0.2415, 0.25, 0.1637], ["Dy", "4c", 0.0652, 0.25, 0.3911], ["Dy", "4c", 0.0787, 0.25, 0.8997], ["Se", "4c", 0.0838, 0.25, 0.5762], ["Se", "4c", 0.2929, 0.25, 0.8375], ["Se", "4c", 0.3748, 0.25, 0.5243], ["Se", "4c", 0.4766, 0.25, 0.2832]]}}, "notes_on_the_results": {"notes": ["Through its 8 Se, Ba shares faces with 2 Ba and 2 Dy, edges with 5 Dy, and corners with 2 Ba and 8 Dy. Through its 6 Se, Dy1 shares faces with 2 Ba, edges with 4 Dy, and corners with 6 Ba and 4 Dy (Dy–Se–Dy 120 to 132°). Through its 6 Se, Dy2 shares edges with 5 Ba and 4 Dy, and corners with 2 Ba and 4 Dy (Dy–Se–Dy 120 to 132°).", "Learned potentials relaxed some other structures of this formula and put them higher, and DFT didn't calculate them. The nearest are in space groups I4_1/amd and Fd-3m, and are estimated to lie about 120 and 160 meV per atom higher.", "The relaxed crystal is itself among the listed phases, one from the Materials Project, and the Materials Project or the COD lists a sample in its space group.", "No moments survive from a start with parallel spins.", "The band gap is direct, at Γ."], "on_the_method": {"known_error": "On compounds with a large volume per atom in our tests, it missed measured formation enthalpies by 0.06 eV per atom and volumes by 1.7% on average. Its competing phases and elements may have used any of our builds. Put on one zero, their energies agreed within 0.13 meV per atom in nine of ten, but about one magnetic run in fifty ended in another state."}}, "run_times": {"relaxation_and_ground_state": ["The learned potential PET-OMat, first guess at the structure, which DFT may not use (28 atoms): 11 s on 4 vCPUs (AMD EPYC).", "Our DFT code, r²SCAN+rVV10 single point, 2 runs (28 atoms): 64 s (12 k-points, spin-polarised) and 95 s (60 k-points) on 4 vCPUs (Intel Xeon).", "Our DFT code, r²SCAN+rVV10 relaxation (28 atoms, 12 k-points, 5 steps): 35 s on 4 vCPUs (Intel Xeon 6975P-C).", "Our DFT code, r²SCAN+rVV10 single point with band energies (28 atoms, 12 k-points, bands at 45 k-points): 4 s on one H100 GPU.", "Our DFT code, r²SCAN+rVV10 single point with band energies (28 atoms, 12 k-points, bands at 4 k-points): 32 s on 4 vCPUs (AMD EPYC).", "Together these used 16 vCPU-minutes and 4 s of an H100."]}}